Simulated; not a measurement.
{"material": "amorphous SiO₂/largely crystalline HfO₂ with an oxide layer of 75% Ta and 25% Mo", "family": "dipole layers between amorphous silica and largely crystalline hafnia", "design": {"dopant": "Mo", "codopant": "Ta", "share": 75}, "added_cations_1e14_per_cm2": {"Mo": 1.81, "Ta": 5.44}, "method": "Learned potentials made this structure. NEP89 quenched the two films, and PET-MAD relaxed them, and then, with every mass set to 25 u, melted the middle of the stack at 5000 K, held it at 3200 K for 4.5 ps, cooled it to 1400 K in 9 ps and then to 100 K, and relaxed it. r²SCAN at 500 eV (PAW, Γ point, dipole correction) then relaxed it for up to 12 steps, towards 0.12 eV/Å. Atoms tagged 0 stayed where the potentials put them, and those tagged 2 moved as one body. The undoped stacks' and crystalline oxides' values were calculated beforehand in the DFT code, with the same PAW files. A threshold shift is the vacuum step of a blank, which is the same stack with a layer of HfO₂, less this stack's.", "check_against_measurements": "This method missed its check: for six elements, differences between mean shifts were 0.32 V off, where 0.25 was allowed and predicting no change gives 0.44. That supports a large change's direction, and not its size. The other quantities are unchecked. No measured shift was compared for Mo.", "limits": "There is no silicon channel, gate metal or fixed charge, and the layer was put at the interface by hand. The potentials have no explicit long-range electrostatics. PET-MAD's energies favour large dipoles more than r²SCAN's do, so it probably exaggerates differences between layers. The slab's free faces can set its gap. The melt's height is fixed by an assumed volume for each oxide, which the added thickness mostly repeats.", "note": "This is one small glass. Its step scatters from glass to glass by 0.6 to 1.2 V, depending on the layer, so only the mean of many is a prediction. A state's shares are as the DFT code divides it among the atoms, and another division would give other shares.", "zero_of_the_shifts": "The blank only adds HfO₂ to HfO₂, which should shift nothing, yet its vacuum step lies 0.26 ± 0.05 V from that of the stack with no layer, for an unknown cause. So the zero of these shifts is unsure by about that much, and those from the blank were mostly more negative than the measured ones.", "threshold_shift_of_all_cells_V": {"mean": -0.332, "standard_error": 0.071, "cells": 123, "mean_from_the_stack_with_no_layer": -0.061}, "r2SCAN": {"vacuum_step_hafnia_less_silica_eV": -0.375, "slab_gap_eV": 2.2, "highest_filled_state_shares": {"Si": 0.0, "O": 0.95, "Hf": 0.05, "Ta": 0.0, "Mo": 0.0}, "lowest_empty_state_shares": {"Si": 0.0, "O": 0.37, "Hf": 0.03, "Ta": 0.05, "Mo": 0.54}, "threshold_shift_V": -1.029, "largest_force_left_eV_per_angstrom": 0.108, "dopants": {"Mo": {"effective_coordination_number": 4.31, "oxygen_bond_angstrom": 1.819, "share_of_its_oxygens_on_Si": 0.0, "share_of_its_oxygens_on_Hf": 0.67}, "Ta": {"effective_coordination_number": 4.45, "oxygen_bond_angstrom": 1.9, "share_of_its_oxygens_on_Si": 0.21, "share_of_its_oxygens_on_Hf": 0.71}}, "Si_O_Si_bridges": 42, "oxygens_on_one_Si": 12, "O_O_bonds": 0}, "structure_from_the_learned_potentials": {"cell_angstrom": [10.5, 10.5, 30.0], "elements": "Si O Si O O Si Si O Si O O O O Si O Si O O O O Si O Si O O Si Si Si O O O O Si O O Si O O O Si O O O Si O Si O O O O O O O Si Si O O O O O O O Si Si Si O Si O O Si O O O Hf O O O Hf Hf O Hf O O O O O O O O O O Hf O O O Hf O O O Hf O O O O O Hf O O O Hf O Hf O Hf Hf O Hf O O O O O Hf Hf O Hf Hf O O O Hf O Hf Hf O O Hf O O O Hf O Hf Hf O O O Ta O O O O O O Mo Ta O O O O O O Mo O Ta O O O O Ta O Ta Ta", "tags": "00001100011011111111101000011110101011010100110101001100111000000000110012211121221212212221111111212211222122122122121112221111221221122122211111111111111111111111111111111", "positions_angstrom": [[4.75, 7.036, 8.622], [2.42, 5.132, 5.876], [0.911, 1.338, 6.141], [9.968, 1.146, 5.372], [8.507, 0.732, 12.118], [7.178, 5.535, 9.234], [4.015, 5.354, 6.254], [6.361, 6.863, 8.832], [9.177, 10.267, 5.805], [10.341, 8.097, 9.971], [5.982, 0.436, 12.343], [8.077, 5.046, 7.974], [1.489, 4.146, 13.014], [3.528, 2.427, 10.235], [6.116, 4.538, 9.96], [0.406, 8.477, 11.494], [3.206, 4.013, 9.918], [9.218, 4.111, 12.169], [4.387, 1.343, 9.329], [2.224, 8.76, 9.259], [1.83, 4.678, 9.367], [4.184, 5.686, 7.862], [3.004, 8.284, 10.6], [8.884, 2.545, 8.087], [4.571, 6.675, 5.466], [6.017, 2.934, 6.229], [1.333, 4.062, 6.47], [7.141, 1.1, 11.372], [1.887, 7.713, 11.633], [2.112, 8.744, 16.424], [2.127, 1.686, 10.592], [9.097, 10.41, 7.445], [0.356, 4.497, 11.98], [2.568, 8.235, 5.485], [4.549, 2.761, 11.47], [8.727, 3.839, 7.113], [9.808, 8.419, 12.667], [6.919, 0.73, 9.789], [7.56, 3.459, 6.024], [4.4, 0.123, 19.044], [10.188, 4.301, 6.476], [7.091, 2.694, 11.388], [1.618, 2.688, 5.635], [0.97, 7.788, 8.838], [1.518, 6.243, 9.032], [0.701, 1.037, 11.072], [4.386, 8.223, 7.562], [0.345, 1.771, 12.514], [6.209, 0.022, 7.48], [10.028, 1.029, 9.917], [0.701, 8.116, 7.303], [10.209, 9.089, 5.284], [0.682, 4.205, 10.424], [5.864, 3.735, 11.373], [6.171, 10.5, 5.85], [0.667, 1.459, 7.74], [8.316, 5.962, 10.293], [3.556, 3.518, 14.794], [4.118, 7.222, 10.096], [5.818, 1.536, 5.389], [7.659, 10.104, 5.275], [1.819, 3.884, 7.991], [4.148, 8.184, 5.939], [5.887, 1.155, 8.59], [1.2, 8.951, 5.999], [4.926, 4.071, 5.836], [9.696, 1.158, 8.331], [5.078, 9.391, 5.349], [10.382, 6.111, 12.042], [8.798, 5.689, 11.757], [1.77, 10.483, 6.01], [5.759, 2.565, 7.799], [9.213, 8.136, 20.116], [4.365, 2.442, 24.301], [0.365, 9.446, 22.713], [6.87, 2.671, 18.983], [1.823, 4.132, 21.158], [7.432, 9.552, 20.024], [7.031, 7.692, 23.198], [9.948, 6.712, 17.338], [4.368, 5.94, 24.3], [3.222, 0.692, 24.723], [5.969, 10.237, 18.892], [5.664, 7.69, 24.67], [7.698, 2.775, 14.173], [0.367, 5.944, 22.712], [5.615, 9.444, 22.714], [8.566, 0.198, 14.812], [0.412, 4.192, 24.667], [8.141, 2.442, 22.909], [8.143, 5.942, 22.907], [1.001, 5.656, 20.191], [6.754, 7.759, 21.018], [4.318, 9.185, 14.264], [9.59, 5.602, 19.851], [0.698, 3.128, 17.095], [10.191, 9.952, 16.723], [9.16, 0.106, 19.814], [8.471, 4.192, 24.72], [8.665, 2.031, 18.765], [5.612, 2.443, 22.714], [3.223, 7.693, 24.722], [7.946, 0.694, 17.299], [6.984, 6.095, 18.95], [0.362, 2.441, 22.71], [9.617, 2.441, 24.297], [3.221, 4.193, 24.725], [1.382, 0.624, 21.068], [5.663, 4.191, 24.67], [9.62, 9.441, 24.301], [9.297, 3.212, 17.347], [9.616, 5.941, 24.298], [0.415, 0.693, 24.67], [0.285, 9.496, 20.542], [1.78, 4.192, 23.197], [2.893, 9.443, 22.91], [1.827, 2.515, 14.133], [5.616, 5.942, 22.713], [5.85, 5.056, 15.531], [1.617, 4.685, 16.149], [0.736, 1.448, 18.463], [8.474, 0.694, 24.725], [4.367, 9.442, 24.299], [7.03, 0.692, 23.199], [6.391, 4.276, 21.048], [3.106, 7.92, 19.461], [7.285, 4.706, 14.191], [4.2, 1.63, 19.644], [2.89, 2.443, 22.912], [2.894, 5.941, 22.91], [5.809, 2.328, 20.543], [5.663, 0.694, 24.672], [1.78, 0.691, 23.195], [0.895, 2.475, 20.395], [4.082, 4.259, 17.488], [8.142, 9.442, 22.916], [1.782, 7.692, 23.196], [4.183, 6.342, 20.272], [8.473, 7.689, 24.724], [0.414, 7.693, 24.668], [7.029, 4.192, 23.196], [1.855, 6.534, 18.56], [4.133, 8.748, 16.357], [1.365, 6.64, 16.536], [3.804, 9.49, 11.322], [1.114, 3.97, 18.861], [5.993, 4.672, 12.65], [9.465, 7.181, 14.168], [3.821, 9.599, 20.145], [9.534, 2.795, 20.352], [1.413, 9.312, 18.902], [4.45, 7.804, 17.993], [6.193, 9.492, 16.077], [7.92, 6.4, 12.896], [7.906, 9.709, 16.392], [8.757, 6.863, 18.743], [3.01, 1.085, 13.357], [8.493, 8.178, 15.366], [0.7, 7.157, 14.73], [0.941, 10.008, 11.466], [3.466, 6.594, 15.813], [1.792, 1.517, 16.1], [4.073, 4.827, 15.908], [10.412, 2.52, 14.844], [4.285, 10.356, 12.883], [3.667, 10.423, 17.565], [7.928, 8.63, 18.012], [6.896, 0.739, 21.093], [8.989, 5.464, 14.89], [9.085, 1.62, 13.773], [1.536, 7.646, 20.958], [5.952, 6.07, 20.574], [1.325, 10.432, 17.233]]}, "structure_after_r2SCAN": {"cell_angstrom": [10.5, 10.5, 30.0], "elements": "Si O Si O O Si Si O Si O O O O Si O Si O O O O Si O Si O O Si Si Si O O O O Si O O Si O O O Si O O O Si O Si O O O O O O O Si Si O O O O O O O Si Si Si O Si O O Si O O O Hf O O O Hf Hf O Hf O O O O O O O O O O Hf O O O Hf O O O Hf O O O O O Hf O O O Hf O Hf O Hf Hf O Hf O O O O O Hf Hf O Hf Hf O O O Hf O Hf Hf O O Hf O O O Hf O Hf Hf O O O Ta O O O O O O Mo Ta O O O O O O Mo O Ta O O O O Ta O Ta Ta", "tags": "00001100011011111111101000011110101011010100110101001100111000000000110012211121221212212221111111212211222122122122121112221111221221122122211111111111111111111111111111111", "positions_angstrom": [[4.75, 7.036, 8.622], [2.42, 5.132, 5.876], [0.911, 1.338, 6.141], [9.968, 1.146, 5.372], [8.559, 0.802, 12.141], [7.189, 5.543, 9.245], [4.015, 5.354, 6.254], [6.361, 6.863, 8.832], [9.177, 10.267, 5.805], [10.356, 8.116, 9.981], [6.03, 0.522, 12.276], [8.077, 5.046, 7.974], [1.599, 4.209, 12.942], [3.571, 2.459, 10.247], [6.103, 4.551, 9.934], [0.44, 8.489, 11.505], [3.216, 4.033, 9.918], [9.286, 4.165, 12.256], [4.418, 1.347, 9.359], [2.238, 8.752, 9.265], [1.831, 4.677, 9.364], [4.184, 5.686, 7.862], [3.029, 8.291, 10.611], [8.884, 2.545, 8.087], [4.571, 6.675, 5.466], [6.017, 2.934, 6.229], [1.333, 4.062, 6.47], [7.224, 1.163, 11.346], [1.914, 7.726, 11.638], [2.522, 9.147, 16.458], [2.182, 1.685, 10.569], [9.097, 10.41, 7.445], [0.416, 4.526, 11.954], [2.568, 8.235, 5.485], [4.592, 2.825, 11.478], [8.727, 3.839, 7.113], [9.889, 8.432, 12.715], [6.976, 0.781, 9.763], [7.56, 3.459, 6.024], [4.898, 0.481, 19.154], [10.188, 4.301, 6.476], [7.16, 2.757, 11.352], [1.618, 2.688, 5.635], [0.97, 7.788, 8.838], [1.511, 6.241, 9.026], [0.745, 1.052, 11.042], [4.386, 8.223, 7.562], [0.42, 1.844, 12.443], [6.209, 0.022, 7.48], [10.053, 1.034, 9.908], [0.701, 8.116, 7.303], [10.209, 9.089, 5.284], [0.68, 4.175, 10.396], [5.922, 3.783, 11.374], [6.171, 10.5, 5.85], [0.667, 1.459, 7.74], [8.299, 5.935, 10.348], [3.568, 3.803, 14.743], [4.119, 7.212, 10.093], [5.818, 1.536, 5.389], [7.659, 10.104, 5.275], [1.819, 3.884, 7.991], [4.148, 8.184, 5.939], [5.887, 1.155, 8.59], [1.2, 8.951, 5.999], [4.926, 4.071, 5.836], [9.696, 1.158, 8.331], [5.078, 9.391, 5.349], [10.464, 6.138, 11.958], [8.866, 5.753, 11.804], [1.77, 10.483, 6.01], [5.759, 2.565, 7.799], [9.724, 8.488, 20.283], [4.926, 2.787, 24.466], [0.926, 9.791, 22.878], [7.476, 2.982, 19.16], [2.36, 4.503, 21.336], [7.943, 9.9, 20.205], [7.592, 8.037, 23.363], [10.315, 7.059, 17.456], [4.929, 6.286, 24.465], [3.783, 1.038, 24.888], [6.468, 10.566, 19.07], [6.225, 8.036, 24.836], [7.802, 2.885, 14.242], [0.928, 6.289, 22.878], [6.176, 9.79, 22.879], [8.875, 0.372, 14.875], [0.973, 4.537, 24.832], [8.702, 2.787, 23.074], [8.704, 6.288, 23.072], [1.516, 6.017, 20.359], [7.282, 8.092, 21.18], [4.664, 9.292, 14.326], [10.117, 5.951, 19.995], [1.339, 3.513, 17.324], [10.571, 10.293, 16.897], [9.683, 0.436, 19.928], [9.032, 4.538, 24.886], [9.258, 2.329, 18.885], [6.174, 2.788, 22.879], [3.784, 8.038, 24.887], [8.373, 1.059, 17.372], [7.462, 6.432, 19.123], [0.923, 2.786, 22.875], [10.178, 2.786, 24.462], [3.782, 4.538, 24.89], [1.915, 0.952, 21.223], [6.224, 4.536, 24.835], [10.181, 9.786, 24.466], [9.949, 3.519, 17.488], [10.177, 6.286, 24.463], [0.976, 1.038, 24.835], [0.819, 9.833, 20.699], [2.341, 4.538, 23.362], [3.454, 9.788, 23.076], [1.975, 2.603, 14.09], [6.177, 6.287, 22.878], [5.915, 5.21, 15.482], [1.948, 5.145, 16.276], [1.326, 1.785, 18.628], [9.035, 1.039, 24.89], [4.928, 9.788, 24.464], [7.591, 1.038, 23.364], [6.913, 4.614, 21.196], [3.597, 8.241, 19.56], [7.382, 4.814, 14.218], [4.753, 1.989, 19.772], [3.452, 2.788, 23.077], [3.455, 6.286, 23.076], [6.372, 2.659, 20.691], [6.224, 1.039, 24.837], [2.341, 1.037, 23.36], [1.467, 2.822, 20.59], [4.194, 4.329, 17.44], [8.703, 9.788, 23.082], [2.343, 8.037, 23.361], [4.684, 6.699, 20.407], [9.034, 8.035, 24.889], [0.975, 8.039, 24.834], [7.59, 4.537, 23.361], [2.258, 6.931, 18.661], [4.582, 9.112, 16.45], [1.717, 7.117, 16.628], [3.857, 9.45, 11.375], [1.712, 4.326, 19.066], [6.124, 4.73, 12.633], [9.585, 7.313, 14.317], [4.275, 9.942, 20.217], [10.108, 3.121, 20.467], [1.874, 9.644, 19.008], [4.873, 8.119, 18.044], [6.582, 9.831, 16.243], [8.045, 6.492, 12.962], [8.31, 10.027, 16.557], [9.223, 7.205, 18.928], [3.137, 1.102, 13.393], [8.76, 8.412, 15.52], [0.843, 7.338, 14.833], [0.972, 10.025, 11.453], [3.763, 6.899, 15.926], [2.104, 1.838, 16.147], [4.137, 5.052, 15.913], [10.589, 2.63, 14.749], [4.408, 10.367, 12.895], [4.154, 10.781, 17.672], [8.389, 8.988, 18.177], [7.454, 1.08, 21.26], [9.04, 5.625, 15.012], [9.216, 1.781, 13.748], [2.067, 7.999, 21.103], [6.448, 6.409, 20.759], [1.725, 10.767, 17.352]]}, "run_times": ["melt and quench of 2 cells with the learned potential PET-MAD, 64 runs (173 atoms): 2,261 to 5,002 s each on 4 vCPUs (AMD EPYC, Intel Xeon).", "r²SCAN relaxation, 128 runs (173 atoms): 143 to 1,154 s each on 16 vCPUs (AMD EPYC, Intel Xeon).", "HSE06 single point, 4 runs (173 atoms): 465 to 1,065 s each on 16 vCPUs (AMD EPYC, Intel Xeon)."]}